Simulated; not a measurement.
{"material": "ZrNi₂Ga on GaN(0001)", "family": "contacts to nitride semiconductors", "design": {"semiconductor": "GaN", "face": "(0001)", "contact": "ZrNi2Ga"}, "name": "ZrNi₂Ga on GaN(0001)", "semiconductor": "GaN", "semiconductor_face": "(0001)", "contact": "ZrNi2Ga", "contact_structure": "relaxed from COD 1522464", "contact_space_group": "Fm-3m", "spin": "none, so any magnetic order is left out", "terminating_element": null, "segregated_element": null, "method": "Periodic cells of alternating semiconductor and contact, each with two interfaces and its own orientation of the contact, which takes the strain. The learned potential PET-MAD chose each cell's endings and arrangement. Our DFT code then relaxed all but the semiconductor's middle in r²SCAN (PAW, 480 eV). A barrier joins r²SCAN's Fermi level to the bulk's HSE06 band edges through the electrostatic potential in that middle, with spin–orbit coupling in the valence edge. It is the named face's, and the interface energy is the mean of that face's and the opposite one's. The interface energy is against the bulk semiconductor and the strained contact, whose strain energy is the learned potential's, at the chemical potentials given, which are in the middle of any range that is left free, and against the pure element for any added atoms. That with no reservoir has each cell at the potentials that favour it least, of those that the two crystals allow. A relaxation has settled once its forces are under 0.12 eV/Å and the next step promises under 0.03 eV, or once they are under 0.35 eV/Å and two steps have gained under 0.03 eV.", "check_against_measurements": {"summary": "This method failed its comparison with measurements on such contacts. Against published electron barriers of 13 contacts on GaN and AlN, it was 1.16 eV off (root mean square), though studies of n-type and p-type layers differ by more than that among themselves. Within one study, the difference between two contacts was 1.00 eV off, which is worse than the 0.42 eV of predicting none. AlGaN₂, BN, most compounds and interface energies are unchecked. That comparison came before the search was made to favour stoichiometric faces, and a rerun of most of its cases was still worse than predicting none. The calculated gaps of GaN and AlN are 3.15 and 5.61 eV, against a measured 3.43 (Liu et al., MRS Proceedings) and 6.02 (Physical Review B 82, 075208, 2010). So these values are this method's, and aren't known to be a real contact's.", "properties": {}}, "notes": ["with one cell, the barrier is that of the arrangement found, and another search could give a different one", "on this polar face the barrier is rough, as the potential's slope in the semiconductor's middle is followed in a straight line to the face", "every interface is clean and at 0 K; the search lets the outer 3 to 4 Å of each crystal mix, which for a reactive metal can take up most or all of the contact, as that may be only 11 Å thick", "the search is short and can miss the lowest arrangement, and the barriers have no image lowering or band bending", "the k-mesh is shifted to leave out the zone's centre, so states at a band's very edge aren't sampled; a negative barrier means that the Fermi level lies in the band, and its size is rough", "VASP supplied the band edges' small steps from the k-mesh to the true extrema, and the spin–orbit shift", "in choosing the cells, any more or less N than a stoichiometric face has was priced at whichever end of the semiconductor's range of chemical potentials favours it least", "the search could add or remove outer atoms, so the element that meets the contact needn't be the one that usually ends this face"], "electron_barrier_eV": 1.07, "hole_barrier_eV": 2.08, "hse06_band_gap_eV": 3.15, "interface_energy_J_per_m2": 0.93, "interface_energy_with_no_reservoir_J_per_m2": 1.82, "values_are": "means over the cells", "cells_without_a_result": 0, "barrier_standard_error_eV": 0.27, "barrier_standard_error_is": "from the 0.27 eV by which such a contact's cells usually scatter", "chemical_potentials_against_the_elements_eV": {"Ga": -0.65, "N": -0.65, "Zr": -0.76, "Ni": -0.38}, "cells": [{"contact_face": "(111)", "contact_strains_percent": [-1.6, -1.6], "area_angstrom2": 61.6, "formula": "Ga68N59Ni26Zr16", "electron_barrier_eV": 1.07, "hole_barrier_eV": 2.08, "interface_energy_J_per_m2": 0.93, "rough_electron_barrier_at_the_opposite_face_eV": 1.12, "depth_of_the_deepest_atom_whose_bonding_differs_from_the_bulks_angstrom": 5.2, "k_mesh": [4, 4, 1], "largest_force_eV_per_angstrom": 0.02, "relaxation_settled": true, "thickest_mixed_layer_angstrom": 0.0, "contact_atoms": 54, "contact_atoms_over_3.6_angstrom_from_the_semiconductors": 35, "structure_from_the_learned_potential": {"lattice_angstrom": [[-1.594, 8.284, 0.0], [-6.377, -5.523, 0.0], [1.609, 3.047, 34.716]], "species": ["Ni", "Ni", "Ni", "Ga", "Ga", "Ga", "Ni", "Ga", "Ni", "Ni", "Ni", "Ni", "Zr", "Zr", "Zr", "Zr", "N", "N", "N", "N", "N", "N", "N", "Ga", "Ga", "Ga", "Ga", "Ga", "Ga", "N", "N", "N", "N", "N", "N", "N", "Ga", "Ga", "Ga", "Ga", "Ga", "Ga", "Ga", "N", "N", "N", "N", "N", "N", "N", "Ga", "Ga", "Ga", "Ga", "Ga", "Ga", "Ga", "N", "N", "N", "N", "N", "N", "N", "Ga", "Ga", "Ga", "Ga", "Ga", "Ga", "Ga", "N", "N", "N", "N", "N", "N", "N", "Ga", "Ga", "Ga", "Ga", "Ga", "Ga", "Ga", "N", "N", "N", "N", "N", "N", "N", "Ga", "Ga", "Ga", "Ga", "Ga", "Ga", "Ga", "N", "N", "N", "N", "N", "N", "N", "Ga", "Ga", "Ga", "Ga", "Ga", "Ga", "Ga", "Ga", "N", "Ga", "N", "N", "N", "Ga", "N", "Ga", "Ga", "N", "Ga", "Ga", "N", "Ga", "N", "N", "N", "Zr", "Ni", "Zr", "Ni", "Zr", "Zr", "Ni", "Ni", "Ni", "Ni", "Ga", "Ga", "Ga", "Ga", "Ni", "Ni", "Ni", "Ni", "Zr", "Zr", "Zr", "Zr", "Ni", "Ni", "Ni", "Ni", "Ga", "Ga", "Ga", "Ga", "Ni", "Ni", "Ni", "Ni", "Zr", "Zr", "Zr", "Zr"], "cartesian_positions_angstrom": [[-4.885, 1.847, -15.115], [-0.819, 0.494, -14.869], [-4.039, -2.338, -14.877], [-3.185, 6.472, -14.424], [-2.52, 2.332, -14.425], [-5.645, -0.5, -14.472], [-1.652, 4.604, -14.186], [-6.418, 3.672, -14.232], [-3.27, 0.016, -13.793], [-6.439, -2.792, -13.662], [-7.201, 1.408, -13.714], [-4.082, 4.149, -13.673], [-4.95, 1.416, -12.401], [-3.501, -2.095, -12.289], [-1.258, 0.774, -12.284], [-1.594, 4.607, -11.578], [-6.212, 0.149, -10.966], [-1.554, 2.556, -10.943], [-3.381, 5.589, -10.931], [-3.155, -0.02, -10.805], [-0.062, 0.02, -10.668], [-4.737, -2.711, -10.666], [-4.777, 2.698, -10.677], [-6.316, -3.608, -10.004], [-6.468, 1.854, -10.002], [-4.749, 4.509, -10.002], [-4.829, -0.845, -10.002], [-3.133, 1.845, -10.01], [-1.603, -1.002, -9.968], [-6.366, -3.666, -8.095], [-6.391, 1.841, -8.094], [-4.772, 4.589, -8.094], [-4.787, -0.891, -8.1], [-3.164, 1.835, -8.105], [-1.604, -0.94, -8.075], [-1.591, 4.604, -8.13], [-1.582, 2.83, -7.472], [-6.44, -0.022, -7.464], [-3.131, 5.474, -7.46], [-4.764, -2.749, -7.452], [-4.78, 2.744, -7.449], [-0.008, 0.014, -7.442], [-3.186, 0.004, -7.432], [-4.78, -2.757, -5.516], [-6.373, 0.003, -5.51], [-3.188, 0.001, -5.506], [-4.78, 2.759, -5.515], [0.0, 0.001, -5.51], [-1.592, 2.758, -5.514], [-3.191, 5.522, -5.507], [-6.379, -3.677, -4.866], [-1.592, 4.601, -4.869], [-4.787, -0.915, -4.864], [-6.374, 1.837, -4.865], [-1.593, -0.927, -4.864], [-3.18, 1.845, -4.864], [-4.779, 4.604, -4.866], [-6.377, -3.682, -2.917], [-1.594, 4.602, -2.917], [-4.783, -0.92, -2.917], [-6.377, 1.841, -2.917], [-1.594, -0.92, -2.917], [-3.188, 1.841, -2.917], [-4.783, 4.602, -2.917], [-4.783, -2.761, -2.277], [-6.377, 0.0, -2.277], [-3.188, 0.0, -2.277], [-4.783, 2.761, -2.277], [0.0, 0.0, -2.277], [-1.594, 2.761, -2.277], [-3.188, 5.522, -2.277], [-4.783, -2.761, -0.32], [-6.377, 0.0, -0.32], [-3.188, 0.0, -0.32], [-4.783, 2.761, -0.32], [0.0, 0.0, -0.32], [-1.594, 2.761, -0.32], [-3.188, 5.522, -0.32], [-6.377, -3.682, 0.32], [-1.594, 4.602, 0.32], [-4.783, -0.92, 0.32], [-6.377, 1.841, 0.32], [-1.594, -0.92, 0.32], [-3.188, 1.841, 0.32], [-4.783, 4.602, 0.32], [-6.377, -3.682, 2.277], [-1.594, 4.602, 2.277], [-4.783, -0.92, 2.277], [-6.377, 1.841, 2.277], [-1.594, -0.92, 2.277], [-3.188, 1.841, 2.277], [-4.783, 4.602, 2.277], [-4.783, -2.761, 2.917], [-6.377, 0.0, 2.917], [-3.188, 0.0, 2.917], [-4.783, 2.761, 2.917], [0.0, 0.0, 2.917], [-1.594, 2.761, 2.917], [-3.188, 5.522, 2.917], [-4.809, -2.747, 4.878], [-6.381, 0.009, 4.888], [-3.142, 0.041, 4.804], [-4.811, 2.726, 4.922], [0.027, -0.009, 4.895], [-1.592, 2.762, 4.924], [-3.212, 5.496, 4.875], [-6.366, -3.702, 5.545], [-1.59, 4.62, 5.494], [-4.763, -0.891, 5.522], [-6.404, 1.813, 5.619], [-1.585, -0.922, 5.443], [-3.194, 1.843, 5.502], [-4.832, 4.586, 5.487], [-3.328, 5.518, 8.028], [-1.763, -0.955, 7.361], [-3.634, -0.27, 7.538], [-4.887, 4.508, 7.43], [-1.633, 4.615, 7.466], [-6.447, -3.764, 7.518], [-1.615, 2.772, 8.027], [-3.263, 1.734, 7.642], [-4.845, -3.143, 8.427], [-4.846, 2.728, 8.195], [-4.907, -1.142, 8.956], [-0.341, -0.042, 8.396], [-6.576, -0.005, 8.435], [-6.486, 1.787, 7.707], [-3.126, -1.616, 10.04], [-1.582, 3.032, 9.983], [-4.601, 2.831, 10.228], [-7.124, 0.082, 10.376], [-2.851, 1.51, 10.389], [-5.576, 4.533, 10.787], [-2.761, 4.731, 10.778], [-1.253, -0.369, 10.806], [-6.538, 2.032, 10.982], [-6.032, -1.879, 10.798], [-6.346, -4.294, 12.182], [-3.213, -1.633, 12.316], [-4.146, 2.687, 12.279], [-7.162, -0.164, 12.421], [-4.78, 0.278, 13.003], [-4.059, -3.856, 13.238], [-2.418, 7.132, 13.142], [-1.665, 3.04, 13.111], [-3.247, 4.861, 13.433], [-6.395, 2.09, 13.673], [-2.387, 0.733, 12.901], [-5.631, -2.027, 13.432], [-3.918, 2.47, 14.819], [-7.206, -0.243, 14.891], [-3.217, -1.45, 14.865], [-6.564, -4.322, 14.756], [-2.434, 7.161, 15.986], [-5.614, 4.427, 15.862], [-1.639, 3.032, 15.998], [-4.83, 0.273, 16.056], [-3.266, 4.886, 16.723], [-6.407, 2.138, 16.545], [-2.446, 0.707, 16.82], [-5.582, -2.035, 16.69], [-4.036, 2.594, 17.415], [-7.237, -0.171, 17.457], [-3.225, -1.59, 17.523], [-6.399, -4.329, 17.295], [-4.895, 0.322, 18.606], [-1.583, 3.004, 18.497], [-5.694, 4.341, 18.522], [-2.338, 7.254, 18.571]]}, "structure_relaxed_in_r2scan": {"lattice_angstrom": [[-1.594, 8.284, 0.0], [-6.377, -5.523, 0.0], [1.558, 3.122, 34.668]], "species": ["Ni", "Ni", "Ni", "Ga", "Ga", "Ga", "Ni", "Ga", "Ni", "Ni", "Ni", "Ni", "Zr", "Zr", "Zr", "Zr", "N", "N", "N", "N", "N", "N", "N", "Ga", "Ga", "Ga", "Ga", "Ga", "Ga", "N", "N", "N", "N", "N", "N", "N", "Ga", "Ga", "Ga", "Ga", "Ga", "Ga", "Ga", "N", "N", "N", "N", "N", "N", "N", "Ga", "Ga", "Ga", "Ga", "Ga", "Ga", "Ga", "N", "N", "N", "N", "N", "N", "N", "Ga", "Ga", "Ga", "Ga", "Ga", "Ga", "Ga", "N", "N", "N", "N", "N", "N", "N", "Ga", "Ga", "Ga", "Ga", "Ga", "Ga", "Ga", "N", "N", "N", "N", "N", "N", "N", "Ga", "Ga", "Ga", "Ga", "Ga", "Ga", "Ga", "N", "N", "N", "N", "N", "N", "N", "Ga", "Ga", "Ga", "Ga", "Ga", "Ga", "Ga", "Ga", "N", "Ga", "N", "N", "N", "Ga", "N", "Ga", "Ga", "N", "Ga", "Ga", "N", "Ga", "N", "N", "N", "Zr", "Ni", "Zr", "Ni", "Zr", "Zr", "Ni", "Ni", "Ni", "Ni", "Ga", "Ga", "Ga", "Ga", "Ni", "Ni", "Ni", "Ni", "Zr", "Zr", "Zr", "Zr", "Ni", "Ni", "Ni", "Ni", "Ga", "Ga", "Ga", "Ga", "Ni", "Ni", "Ni", "Ni", "Zr", "Zr", "Zr", "Zr"], "cartesian_positions_angstrom": [[-4.843, 1.821, -15.088], [-0.774, 0.434, -14.806], [-4.025, -2.394, -15.022], [-3.169, 6.427, -14.514], [-2.475, 2.282, -14.481], [-5.599, -0.547, -14.51], [-1.62, 4.561, -14.141], [-6.384, 3.643, -14.328], [-3.231, -0.038, -13.759], [-6.393, -2.807, -13.69], [-7.16, 1.36, -13.726], [-4.029, 4.124, -13.709], [-4.924, 1.342, -12.399], [-3.504, -2.168, -12.371], [-1.278, 0.797, -12.278], [-1.6, 4.606, -11.554], [-6.225, 0.147, -10.961], [-1.554, 2.568, -10.934], [-3.392, 5.585, -10.949], [-3.161, 0.007, -10.743], [-0.065, 0.008, -10.686], [-4.752, -2.717, -10.702], [-4.772, 2.702, -10.699], [-6.318, -3.616, -10.014], [-6.46, 1.861, -10.021], [-4.762, 4.515, -10.024], [-4.818, -0.86, -10.024], [-3.14, 1.858, -9.997], [-1.617, -1.001, -9.982], [-6.371, -3.671, -8.096], [-6.39, 1.843, -8.099], [-4.78, 4.592, -8.102], [-4.793, -0.898, -8.1], [-3.169, 1.844, -8.08], [-1.605, -0.942, -8.07], [-1.596, 4.604, -8.123], [-1.584, 2.829, -7.473], [-6.439, -0.023, -7.478], [-3.138, 5.476, -7.468], [-4.772, -2.748, -7.46], [-4.784, 2.749, -7.454], [-0.012, 0.006, -7.452], [-3.192, 0.002, -7.446], [-4.781, -2.758, -5.514], [-6.375, 0.005, -5.507], [-3.19, 0.001, -5.504], [-4.784, 2.761, -5.51], [-0.002, 0.002, -5.509], [-1.591, 2.758, -5.504], [-3.195, 5.521, -5.501], [-6.38, -3.678, -4.87], [-1.594, 4.602, -4.875], [-4.789, -0.915, -4.87], [-6.378, 1.837, -4.869], [-1.597, -0.927, -4.87], [-3.183, 1.844, -4.87], [-4.782, 4.605, -4.869], [-6.377, -3.682, -2.917], [-1.594, 4.602, -2.917], [-4.783, -0.92, -2.917], [-6.377, 1.841, -2.917], [-1.594, -0.92, -2.917], [-3.188, 1.841, -2.917], [-4.783, 4.602, -2.917], [-4.783, -2.761, -2.277], [-6.377, 0.0, -2.277], [-3.188, 0.0, -2.277], [-4.783, 2.761, -2.277], [0.0, 0.0, -2.277], [-1.594, 2.761, -2.277], [-3.188, 5.522, -2.277], [-4.783, -2.761, -0.32], [-6.377, 0.0, -0.32], [-3.188, 0.0, -0.32], [-4.783, 2.761, -0.32], [0.0, 0.0, -0.32], [-1.594, 2.761, -0.32], [-3.188, 5.522, -0.32], [-6.377, -3.682, 0.32], [-1.594, 4.602, 0.32], [-4.783, -0.92, 0.32], [-6.377, 1.841, 0.32], [-1.594, -0.92, 0.32], [-3.188, 1.841, 0.32], [-4.783, 4.602, 0.32], [-6.377, -3.682, 2.277], [-1.594, 4.602, 2.277], [-4.783, -0.92, 2.277], [-6.377, 1.841, 2.277], [-1.594, -0.92, 2.277], [-3.188, 1.841, 2.277], [-4.783, 4.602, 2.277], [-4.783, -2.761, 2.917], [-6.377, 0.0, 2.917], [-3.188, 0.0, 2.917], [-4.783, 2.761, 2.917], [0.0, 0.0, 2.917], [-1.594, 2.761, 2.917], [-3.188, 5.522, 2.917], [-4.803, -2.751, 4.87], [-6.38, 0.011, 4.875], [-3.144, 0.038, 4.796], [-4.807, 2.734, 4.911], [0.024, -0.008, 4.888], [-1.591, 2.754, 4.911], [-3.204, 5.496, 4.863], [-6.362, -3.7, 5.554], [-1.586, 4.614, 5.5], [-4.762, -0.893, 5.524], [-6.404, 1.815, 5.612], [-1.589, -0.927, 5.446], [-3.196, 1.837, 5.506], [-4.823, 4.593, 5.5], [-3.297, 5.526, 8.083], [-1.764, -0.955, 7.36], [-3.624, -0.27, 7.546], [-4.862, 4.52, 7.436], [-1.613, 4.602, 7.451], [-6.422, -3.752, 7.529], [-1.609, 2.765, 8.036], [-3.259, 1.732, 7.599], [-4.812, -3.128, 8.441], [-4.836, 2.727, 8.173], [-4.871, -1.073, 8.961], [-0.332, -0.041, 8.373], [-6.551, 0.006, 8.396], [-6.491, 1.806, 7.669], [-3.103, -1.593, 10.044], [-1.59, 3.006, 9.997], [-4.65, 2.804, 10.2], [-7.107, 0.083, 10.339], [-2.87, 1.49, 10.431], [-5.575, 4.564, 10.785], [-2.749, 4.715, 10.733], [-1.227, -0.316, 10.737], [-6.542, 2.038, 10.955], [-6.037, -1.841, 10.761], [-6.314, -4.286, 12.147], [-3.22, -1.575, 12.314], [-4.168, 2.694, 12.256], [-7.169, -0.15, 12.39], [-4.776, 0.295, 13.11], [-4.057, -3.825, 13.243], [-2.417, 7.184, 13.122], [-1.649, 3.071, 13.115], [-3.253, 4.905, 13.336], [-6.385, 2.087, 13.65], [-2.396, 0.775, 12.884], [-5.623, -1.999, 13.383], [-3.918, 2.562, 14.789], [-7.255, -0.215, 14.834], [-3.186, -1.49, 14.854], [-6.52, -4.282, 14.723], [-2.431, 7.235, 15.923], [-5.61, 4.468, 15.87], [-1.624, 3.048, 15.936], [-4.829, 0.307, 15.924], [-3.267, 4.917, 16.727], [-6.404, 2.163, 16.466], [-2.457, 0.731, 16.799], [-5.587, -1.996, 16.658], [-4.043, 2.587, 17.392], [-7.248, -0.149, 17.375], [-3.242, -1.548, 17.559], [-6.4, -4.296, 17.291], [-4.945, 0.343, 18.526], [-1.593, 3.071, 18.441], [-5.676, 4.364, 18.484], [-2.322, 7.268, 18.49]]}}], "notes_on_the_results": {"notes": ["the search could add or remove atoms at the chemical potentials given, as if from a reservoir, and the interface energy includes what that gained; had the two crystals been their only source, with pure elements left over, the same cells would give 1.82 J/m², or less if those elements reacted in turn"]}, "run_times": ["structure search with the learned potential PET-MAD (169 atoms): 905 s on 16 vCPUs (AMD EPYC).", "r²SCAN relaxation in our DFT code (169 atoms): 419 s on 16 vCPUs (Intel Xeon).", "r²SCAN single point in our DFT code (169 atoms): 850 s on 16 vCPUs (AMD EPYC)."]}